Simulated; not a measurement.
{"formula": "CuTe2Cl", "space_group": "P2_1/c", "property": "relaxed structure and formation energy", "method": {"name": "r²SCAN+rVV10", "program": "dft", "known_error": "On layered crystals in our tests, it missed measured formation enthalpies by 0.08 eV per atom and volumes by 1.9% on average. Its competing phases and elements may have used one too. Put on one zero, their energies agreed within 0.13 meV per atom in nine of ten, but about one magnetic run in fifty ended in another state."}, "notes": ["A learned potential took the relaxation's first steps, and DFT finished it. No distortion of lower symmetry was looked for, except any that an order of spins or orbitals brings, so the crystal may be unstable against one.", "The values with spin–orbit coupling rest on a further run, with no atom moved. All the others leave it out.", "The hull is built from a list of measured and predicted phases of these elements, in the same method. Most of those were relaxed by a learned potential and then loosely by DFT, which in a few left the potential's cell as it was.", "In our tests the cohesive energies of 22 transition metals missed by 0.4 eV per atom on average, and a compound carries its elements' errors in proportion.", "A label such as Te1 counts that element's sites, in the structure's order.", "The formation energy is relative to fcc Cu, trigonal Te and Cl₂ molecules.", "r²SCAN binds monovalent Cu in halides too weakly against divalent Cu and the metal, by 0.3 to 0.5 eV for each Cu atom in our tests against measurement. So it makes the real CuCl, CuBr and CuI unstable, and halides with less Cu too stable.", "r²SCAN+rVV10 puts Cu's and Ag's filled d levels too high, so such a compound's gap is typically 0.6 to 1.1 eV too narrow, and can close."], "caution": "Some of these results are doubtful; see the notes after them.", "structure": {"cell": {"a": 8.167, "b": 4.976, "c": 12.093, "beta": 117.49}, "sites": [["Cu", "4e", 0.1721, 0.1451, 0.2484], ["Te", "4e", 0.2653, 0.0094, 0.6351], ["Te", "4e", 0.4181, 0.7061, 0.8591], ["Cl", "4e", 0.0887, 0.1038, 0.877]], "relaxed_in": "r²SCAN+rVV10", "before_relaxation": {"source": "a measured one from the Crystallography Open Database", "space_group": "P2_1/c", "cell": {"a": 8.207, "b": 4.935, "c": 12.194, "beta": 117.47}, "sites": [["Cu", "4e", 0.1695, 0.1403, 0.2489], ["Te", "4e", 0.2676, 0.002, 0.6348], ["Te", "4e", 0.4216, 0.7205, 0.8587], ["Cl", "4e", 0.0926, 0.1088, 0.8815]]}}, "values": {"formation_energy_eV_per_atom": -0.372, "energy_above_hull_meV_per_atom": 0, "cohesive_energy_eV_per_atom": 2.98, "band_gap_eV": 0.62, "gap_is_direct": false, "least_direct_gap_eV": 0.84, "density_g_per_cm3": 5.4, "volume_Å3_per_atom": 27.24, "magnetic_order": "none", "formation_energy_with_spin_orbit_eV_per_atom": -0.37, "band_gap_with_spin_orbit_eV": 0.6, "least_direct_gap_with_spin_orbit_eV": 0.82, "dimensions_of_bonding": 2, "is_polar": false, "nearest_neighbours_Å": {"Cu–Cl": 2.32, "Cu–Te": 2.52}, "neighbours": {"Cu": "2 Cl at 2.32 and 2.33 Å and 2 Te at 2.52 and 2.53 Å [CuCl₂Te₂ tetrahedron, angles 104 to 115°]", "Te1": "1 Cu at 2.52 Å and 2 Te at 2.73 and 2.84 Å", "Te2": "1 Cu at 2.53 Å and 2 Te at 2.73 and 2.84 Å", "Cl": "2 Cu at 2.32 and 2.33 Å (108° apart)"}, "shortest_distances_of_other_pairs_Å": {"Cu–Cu": 3.77}, "lowest_mixture_of_other_formulas": [{"formula": "Cu3Cl4", "space_group": "I-42m", "share_of_atoms": 0.438, "formation_energy_eV_per_atom": -0.725, "structure_is_from": "OQMD"}, {"formula": "Te", "share_of_atoms": 0.438}, {"formula": "CuTe", "space_group": "Pmmn", "share_of_atoms": 0.125, "formation_energy_eV_per_atom": -0.069, "structure_is_from": "the Materials Project"}], "energy_above_that_mixture_meV_per_atom": -46}, "measured": ["Measured at an unlisted temperature: a = 8.207 Å, b = 4.935 Å, c = 12.194 Å and β = 117.47° (Fenner, Acta Crystallographica B 32, 3084, 1976; COD 2107068). The relaxed volume is 0.5% smaller. In the measured cell, the relaxed fractional coordinates put every atom within 0.08 Å of its measured place.", "Measured: optical gap 1.2 eV (single crystal, 298 K, spectral reflectance).", "Measured: volume 27.39 Å³/atom (diffraction)."], "notes_on_the_results": {"notes": ["With a gap as narrow as this crystal's, r²SCAN+rVV10 can put the wrong valley lowest, as it does in Ge.", "Through its 2 Te and 2 Cl, Cu shares corners with 2 Cu (Cu–Cl–Cu 108°).", "The strongest bonds, judged by their lengths, form layers, and the shortest contact between those is Te–Cl at 3.37 Å.", "Learned potentials relaxed some other structures of this formula and put them higher, and DFT didn't calculate them, so one may still be lower.", "No moments survive from a start with parallel spins.", "The band gap is indirect, from a point near k = (0.1, 0.41, 0.04) to Γ. The least direct gap lies at a point near k = (0.42, 0, −0.42). Here k is in the reciprocal axes of the conventional cell."]}, "run_times": {"relaxation_and_ground_state": ["r²SCAN+rVV10 single point, 2 runs (16 atoms): 11 s (24 k-points, spin-polarised) and 11 s (96 k-points) on 16 vCPUs (AMD EPYC).", "r²SCAN+rVV10 single point (16 atoms, 30 k-points): 27 s on 4 vCPUs (AMD EPYC).", "r²SCAN+rVV10 relaxation, 2 runs (16 atoms): 12 s (96 k-points, 2 steps) and 28 s (48 k-points, 11 steps) on 16 vCPUs (AMD EPYC).", "r²SCAN+rVV10 single point with band energies, 3 runs (16 atoms, 60 k-points): from 15 s (bands at 46 k-points) to 26 s (bands at 117 k-points) on 16 vCPUs (AMD EPYC), summing to 57 s.", "r²SCAN+rVV10+SOC single point with band energies (16 atoms, 30 k-points, bands at 15 k-points): 29 s on 16 vCPUs (AMD EPYC).", "Together these used 41 vCPU-minutes."]}}